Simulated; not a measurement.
{"formula": "C", "space_group": "Fd-3m", "property": "point defect", "of": {"defect": "Na on C's site"}, "method": {"name": "DD-RSH-CAM supercell at one k-point, with the atoms relaxed from where r²SCAN left them after a search in PBEsol, and corrected for its size, with r²SCAN's changes of energy in a larger supercell of 280 atoms", "program": "VASP 6.6.1, with our DFT code for the band gap and the permittivities, and pydefect 0.10.1 for the correction", "known_error": "This sort of defect wasn't checked systematically, but donors' levels deeper than 0.1 eV were 0.4 eV from measured ones on average, and anion vacancies' 0.2 eV; those tests had no larger supercell and no relaxation in the hybrid. This method failed a later check on impurities of many sorts, though it would have passed without the cases in Ge. It missed 6 of 24 measured levels, and we allowed at most a fifth. With each missed one put at a band edge, it was off by 19% of the gap on average, and a guess of mid-gap by 28%. That leaves out 82 more, which it hadn't settled or hadn't been run for. Of the 17 in hosts other than Ge it missed 3, and was off by 14%, against that guess's 25%."}, "notes": ["Each charge's spin was chosen at a k-point that splits degenerate levels, and in PBEsol unless another came close there, so a higher one may be the true one. Only the nearest neighbours are listed, so longer bonds may be left out.", "The remaining notes are on the crystal's structure and ground state.", "A real form can lie above another if it is made at high pressure or temperature. DFT can also misrank two forms, as r²SCAN puts rutile above anatase, and hcp Co above bcc.", "The gap in r²SCAN is typically 20 to 30% too narrow, by our tests."], "caution": "Some of these results are doubtful; see the notes after them.", "structure": {"origin_choice": 2, "cell": {"a": 3.56}, "sites": [["C", "8a", 0.125, 0.125, 0.125]], "relaxed_in": "r²SCAN", "starting_structure": "a measured one from the Crystallography Open Database"}, "values": {"host_band_gap_eV": 5.57, "stable_charges": [1, 0, -1, -2, -3], "transition_levels": [{"charges": "+1/0", "above_valence_band_eV": 1.94, "below_conduction_band_eV": 3.64}, {"charges": "0/-1", "above_valence_band_eV": 3.62, "below_conduction_band_eV": 1.96}, {"charges": "-1/-2", "above_valence_band_eV": 4.37, "below_conduction_band_eV": 1.21}, {"charges": "-2/-3", "above_valence_band_eV": 5.05, "below_conduction_band_eV": 0.53}], "capture_of_a_carrier": {"charge_before": -1, "captures": "hole", "zero_phonon_line_eV": 3.62, "relaxation_energy_eV": 0.1, "mean_phonon_energy_meV": 104, "huang_rhys_factor": null, "classical_barrier_to_nonradiative_capture_eV": 29.85, "emission_peak_if_radiative_eV": 3.51, "emission_width_at_300_K_eV": 0.25}}, "ground_state": {"method": "r²SCAN", "program": "our DFT code", "energy_above_hull_meV_per_atom": 113, "magnetic_order": "none"}, "notes_on_the_results": {"notes": ["Charges from +3 to −3 were calculated, in a supercell of 128 atoms whose images lie 10.1 Å apart. There, at one mean-value k-point, away from Γ, VASP relaxed 21 defect structures with PBEsol, and then, with r²SCAN, the best at each charge that the defect held. A relaxation stops, often at its first step in the second functional, once it is predicted to gain under 4 meV more in the first or 8 meV in the second, and that gain is counted. One that runs out of steps may have up to 50 meV left. The size correction (after Kumagai and Oba) uses a static permittivity of 5.8.", "VASP then relaxed the perfect cell and seven of the defect's structures in DD-RSH-CAM, on the same lattice. The perfect cell's atoms hardly moved. The valence-band top is the perfect cell's highest level, moved by r²SCAN's step from its k-point to the true top, and the gap of 5.6 eV is DD-RSH-CAM's by our DFT code. DD-RSH-CAM's share of exact exchange falls from 100% at short range to 17% at long range, which is the inverse of the crystal's electronic permittivity, and is half way between at 0.3 Å.", "With r²SCAN, VASP also relaxed the states that are stable or nearly so in a larger supercell, of 280 atoms whose images lie 12.8 Å apart, and corrected them likewise. That changed their energies by +0.01 eV at +2, −0.36 eV at +1, −0.21 eV at 0, −0.07 eV at −1, −0.35 eV at −2 and −0.79 eV at −3. DD-RSH-CAM wasn't run in that cell, and its energies at those charges are given the same changes. A still larger cell might move a level by up to as much again, either way.", "As the Fermi level rises through the gap, the defect's charge goes from +1 to 0, then −1, then −2, then −3. (+1/0) lies 1.94 eV above the valence-band top and 3.64 eV below the conduction-band bottom. (0/−1) lies 3.62 eV above the valence-band top and 1.96 eV below the conduction-band bottom. (−1/−2) lies 4.37 eV above the valence-band top and 1.21 eV below the conduction-band bottom. (−2/−3) lies 5.05 eV above the valence-band top and 0.53 eV below the conduction-band bottom.", "Counting from the valence-band top, the study from r²SCAN's energies, in HSE06's gap of 5.3 eV, has (+2/+1) at 0.11 eV; (+1/0) at 1.61 eV; (0/−1) at 3.40 eV; (−1/−2) at 4.20 eV; (−2/−3) at 4.91 eV. That puts (+2/+1) 5.19 eV, (+1/0) 3.70 eV, (0/−1) 1.90 eV, (−1/−2) 1.10 eV and (−2/−3) 0.39 eV below HSE06's conduction-band bottom.", "At a charge of −3, it has 4 C at 1.89 Å, where C had 4 C at 1.54 Å. At a charge of −2, with one unpaired electron and 60% of the atoms' spin on two C, it has 4 C at 1.86 to 1.92 Å, where C had 4 C at 1.54 Å. At a charge of −1, with two unpaired electrons and 47% of the atoms' spin on two C, it has 4 C at 1.87 to 1.92 Å, where C had 4 C at 1.54 Å. At a charge of 0, with three unpaired electrons and 61% of the atoms' spin on four C, it has 4 C at 1.90 Å, where C had 4 C at 1.54 Å. At a charge of +1, with two unpaired electrons and 64% of the atoms' spin on four C, it has 4 C at 1.91 Å, where C had 4 C at 1.54 Å.", "The defect's own relaxation in DD-RSH-CAM gained 0.02 eV at +3, 0.03 eV at +2, 0.06 eV at +1, 0.02 eV at 0, 0.03 eV at −1, 0.02 eV at −2 and 0.03 eV at −3.", "At a charge of −1 the defect can capture a hole from the valence-band top, which frees 3.62 eV. The atoms then move, by 1.0 amu^½ Å in mass-weighted distance, and give 0.10 eV to phonons, so the emission peaks at 3.51 eV. By the forces that set off that motion, the phonons' mean energy is 104 meV, and so the Huang–Rhys factor is 1.0. That makes the band 0.24 eV wide at half its height in the cold, and 0.25 eV at 300 K. The two states' parabolas cross 29.9 eV up, which is the classical barrier to capture without light. Any error in DD-RSH-CAM's gap passes into these energies. Stiff modes rule the phonons' mean energy, and far softer ones the atoms' motion, so that Huang–Rhys factor can't be trusted. This hybrid's light wasn't checked against measurement.", "The functionals r²SCAN, HSE06 and DD-RSH-CAM agree that this defect can turn positive (a donor level) or negative (an acceptor level), but not on its charges: in r²SCAN it is stable at a charge of +2, +1, 0, −1, −2 and −3; in HSE06 and DD-RSH-CAM at +1, 0, −1, −2 and −3. A level counts here however deep it is, and needn't dope the crystal. Of the levels that can be compared, (+1/0) differs most: r²SCAN, HSE06 and DD-RSH-CAM put it 30%, 33% and 35% of the way up their gaps, and differ by 5% of the gap. These results aren't independent: each hybrid starts from r²SCAN's structures and spins and tries no other charge, and r²SCAN takes HSE06's band edges.", "Across a series of dopants on C's site in this crystal, r²SCAN, HSE06 and DD-RSH-CAM agree on the trend of the levels that all three give as values. Among 16 dopants, 226 pairs of those levels have the same charges and lie at least 5% of the gap apart in some functional, and all three put 226 of these pairs in the same order. That leaves out any level that one of them doesn't settle, on which they may agree less. On whether a dopant can turn positive, negative, both or neither anywhere in the gap, they agree for 14 of the 15 whose stable charges all three give.", "The remaining notes are on the crystal's structure and ground state.", "Another structure of this formula, a measured one (COD 1200018) in space group R-3m, whose strongest bonds, judged by their lengths, form layers, lies 113 meV per atom below the crystal."]}, "run_times": {"this_property": ["Our DFT code, r²SCAN DFPT permittivity and Born charges with their ground state (2 atoms, 9×9×9 k-mesh, further k-points of its own for the field's response): 3 s on 4 vCPUs (Intel Xeon 6975P-C).", "Our DFT code, RPA@r²SCAN dielectric matrix at one q-point with its ground state (2 atoms, 3×3×3 k-mesh, 101 empty bands, 150 eV screening cutoff): 1 s on 4 vCPUs (AMD EPYC).", "Our DFT code, DD-RSH-CAM single point (2 atoms, 432 k-points): 1 s on 16 vCPUs (AMD EPYC).", "Our DFT code, DD-RSH-CAM's screened stand-in single point with band energies (2 atoms, 432 k-points, bands at 2 k-points): 2 s on 16 vCPUs (AMD EPYC).", "Our DFT code, r²SCAN single point (2 atoms, 9×9×9 k-mesh): 3 s on 4 vCPUs (AMD EPYC).", "Our DFT code, HSE06 single point with band energies (2 atoms, 432 k-points, bands at 2 k-points): 3 s on 16 vCPUs (Intel Xeon).", "Our DFT code, r²SCAN single point with band energies (2 atoms, 12×12×12 k-mesh, bands at 4 k-points): 2 s on 4 vCPUs (AMD EPYC).", "Our DFT code, r²SCAN DFPT Γ-point phonons, permittivity and Born charges with their ground state (2 atoms, 9×9×9 k-mesh, further k-points of its own for the field's response): 4 s on 4 vCPUs (AMD EPYC).", "pydefect, finite-size charge corrections, 36 runs: 1 to 4 s each on 4 vCPUs (AMD EPYC), summing to 89 s.", "Its runs, timed or not, include those on the perfect crystal, and the semilocal search for the defect's structures."]}}